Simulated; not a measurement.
{"formula": "BaIn2O4", "space_group": "P2_1/m", "property": "band gap under pressure", "method": {"name": "r²SCAN, from cells of slightly less and more volume with the shape and atoms relaxed, at 0 K", "program": "dft", "known_error": "In our tests of r²SCAN on nine mostly stiff crystals without moments, the gap's dE/d ln V was on average 1.0 eV from the measured one and its dE/dP 7 meV per GPa, though a soft crystal's error per GPa can be many times that."}, "notes": ["The remaining notes are on the crystal's structure and ground state.", "The gap in r²SCAN is typically 20 to 30% too narrow, by our tests."], "structure": {"cell": {"a": 6.379, "b": 4.352, "c": 8.09, "beta": 101.19}, "sites": [["Ba", "2e", 0.2315, 0.25, 0.4267], ["In", "2e", 0.3457, 0.25, 0.8684], ["In", "2e", 0.8442, 0.25, 0.8883], ["O", "2e", 0.0396, 0.25, 0.6946], ["O", "2e", 0.1454, 0.25, 0.0702], ["O", "2e", 0.5593, 0.25, 0.6895], ["O", "2e", 0.6376, 0.25, 0.0693]], "relaxed_in": "r²SCAN", "starting_structure": "a calculated one from the Open Quantum Materials Database"}, "values": {"gap_slope_with_pressure_meV_per_GPa": 41.9, "gap_slope_with_log_volume_eV": -4.61, "least_direct_gap_slope_with_log_volume_eV": -5.6, "hydrostatic_bulk_modulus_GPa": 110}, "ground_state": {"method": "r²SCAN", "program": "dft", "energy_above_hull_meV_per_atom": 0, "band_gap_eV": 2.8, "magnetic_order": "none"}, "notes_on_the_results": {"notes": ["With 2% less and more volume (steps of 0.02 in ln V), and the shape and atoms relaxed, the pressure changes by +2.31 and −2.09 GPa, which is a bulk modulus of 110 GPa. Each 1% of volume changes a by 0.27%, b by 0.39% and c by 0.34%, and the angles too.", "The r²SCAN gap changes by +93 meV when squeezed and by −92 meV when stretched, so dE/d ln V is −4.61 eV and dE/dP is 41.9 meV per GPa.", "The least direct gap changes by +114 meV when squeezed and by −110 meV when stretched, so its dE/d ln V is −5.60 eV and its dE/dP is 50.9 meV per GPa."]}, "run_times": {"this_property": ["r²SCAN relaxation in a fixed cell, 7 runs (14 atoms, 180 k-points): from 9 s (1 step) to 31 s (4 steps) on 16 vCPUs, summing to 1.8 min.", "r²SCAN single point with band energies, 3 runs (14 atoms, 48 k-points, bands at 45 k-points): 11 to 16 s each on 4 vCPUs (AMD EPYC), summing to 42 s.", "Together these used 31 vCPU-minutes."]}}